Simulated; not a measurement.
{"formula": "BaMg9In3", "space_group": "C2/m", "property": "optical response and colour of a metal", "method": {"name": "r²SCAN", "program": "dft", "known_error": "In our tests on 21 metals, its reflectance near 633 nm missed the measured one by 4 percentage points in the median, but by 19 to 28 in copper, TiN and AuAl₂, and in an earlier test by 38 in VN."}, "notes": ["The spectrum is that of independent particles, without local fields or spin–orbit coupling. The free electrons' damping isn't calculated, but taken as 0.1 eV. The transitions between bands are smeared by 0.1 eV, and their lifetimes, which would smooth peaks and dips, are left out.", "A reflectance is a flat surface's at normal incidence, and the colour is that of its mirror reflection in daylight. They and ε are means over polarisations. The film is free-standing and has that mean ε, and the sunlight is AM1.5G. The sphere is far smaller than the wavelength, and a value for a range is a mean over photon energy.", "The lowest plasmon is taken as the first energy at which ε₁ rises through zero with an ε₂ under 2, or under 5 if that zero is sharp. The strongest peak of energy loss can lie far higher. Over 8 eV ε₁ often grazes zero, so the plasmon can be many eV wide, and another zero could have counted. Its energy hasn't been tested against measurement."], "structure": {"cell": {"a": 6.059, "b": 14.612, "c": 7.93, "beta": 112.51}, "sites": [["Ba", "2a", 0, 0, 0], ["Mg", "2c", 0, 0, 0.5], ["Mg", "8j", 0.1091, 0.3894, 0.2193], ["Mg", "8j", 0.1726, 0.1784, 0.3563], ["In", "2d", 0, 0.5, 0.5], ["In", "4e", 0.25, 0.25, 0]], "relaxed_in": "r²SCAN", "starting_structure": "a calculated one from the Alexandria database"}, "values": {"unscreened_plasma_energy_of_free_electrons_eV": 4.58, "least_unscreened_plasma_energy_over_polarisations_eV": 3.68, "polarisation_of_plasmon_and_onset": "in the direction in which the crystal conducts best", "lowest_plasmon_eV": 10.68, "interband_onset_eV": null, "reflectance_percent": {"450 nm": 77, "550 nm": 77, "633 nm": 77, "650 nm": 77}, "permittivity_at_633_nm": {"ε1": -22, "ε2": 21}, "interband_ε2": {"0.5 eV": 109, "0.75 eV": 79, "1 eV": 55, "1.25 eV": 49, "1.5 eV": 38, "2 eV": 20, "3 eV": 6.9, "5 eV": 1.7}, "plasmonic_quality_−ε1/ε2_at_633_nm": 1.0, "colour_CIELAB": {"L*": 90, "a*": 0, "b*": 0, "C*": 0}, "sunlight_absorbed_by_an_opaque_piece_percent": 23, "daylight_through_a_10_nm_film_percent": 19, "width_of_hyperbolic_range_eV": 0.0, "absorption_of_a_small_sphere_in_water_um2_per_um3": {"400 to 700 nm": 10, "700 to 1350 nm": 2.5}, "mean_interband_ε2_from_800_to_2500_nm": 63}, "ground_state": {"method": "r²SCAN", "program": "dft", "energy_above_hull_meV_per_atom": 31, "magnetic_order": "none"}, "notes_on_the_results": {"notes": ["The free electrons' plasma energy is 4.58 eV (5.8 at 3° from a, 4.0 nearly perpendicular to the ab plane and 3.7 along b). The plasmon is given for light polarised in the direction in which the crystal conducts best. With the transitions between bands, the lowest plasmon lies at 10.68 eV, where that polarisation's ε₁ rises through zero and ε₂, with the free electrons' part, is 0.11.", "For light polarised in the direction in which the crystal conducts best, the ε₂ of the transitions between bands is already over 1 at 0.3 eV, the lowest energy that is looked at, so no onset is given. A clear window, in which it stays under 1 just above the plasmon, is looked for only where the plasmon lies under 5 eV.", "At 633 nm, depending on the polarisation, the reflectance runs from 74 to 81%, a contrast of 7 points.", "The absorption of a small sphere of it in water has no strong, clear peak between 0.5 and 5 eV, but rises to 256 μm² per μm³ by 5 eV. The sphere's plasmon needs ε₁ near −3.5 and a small ε₂."]}, "run_times": {"this_property": ["r²SCAN single point with independent-particle optics (13 atoms, 240 k-points, 166 bands, k·p interpolation between the k-points): 85 s on 16 vCPUs (AMD EPYC)."]}}